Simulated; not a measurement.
{"formula": "Nd5Ga3", "space_group": "I4/mcm", "property": "surface energy and work function", "of": {"face": "(1 0 1)", "terminations": ["Nd, with Nd at 0.18 Å and Ga at 0.80 Å beneath it as cut", "Nd, with Ga at 0.62 Å beneath it as cut"]}, "method": {"name": "r²SCAN on a slab", "program": "our DFT code", "known_error": "In our r²SCAN tests on four faces of Fe and Ni, work functions were 0.25 to 1.0 eV too low, and Fe's mean surface energy matched measurement; other magnets' are untested."}, "notes": ["The slab was started in the crystal's magnetic order, and no other was tried at the face.", "The surface stress is rough: in our test on one face of a metal, it went from 0.8 to 1.9 N/m with the mesh and the thickness.", "The cut parts a slightly buckled plane of atoms, and a face that ends in the whole plane can have very different values.", "The cut breaks 18.4 Nd–Nd (3.40 to 4.04 Å), 16.8 Nd–Ga (3.16 to 3.65 Å) and 1.5 Ga–Ga (2.59 Å) bonds per nm², for the two new faces together.", "The slab's two sides differ, so its energy and stress are their means, and any pair of numbers is in the order of the terminations.", "The slab is bare and stoichiometric. A learned potential (PET-OMat) chose its cut and starting positions, from which r²SCAN relaxed it, with its middle held. A reconstruction may have been missed, and no other thickness was tried.", "The remaining notes are on the crystal's structure and ground state.", "Nd is calculated as trivalent, with its 4f electrons held in the core, so their moment and levels are left out. Its PAW file is pslibrary's, regenerated with an added f projector that was set by agreement with VASP."], "caution": "Some of these results are doubtful; see the notes after them.", "values": {"mean_surface_energy_J_per_m2": 1.01, "work_function_eV": [2.72, 2.91], "mean_tensile_surface_stress_averaged_over_directions_N_per_m": 0.7, "outer_atoms_move_out_from_slab_middle_A": [{"Nd": -0.3}, {"Nd": -0.34}]}, "structure": {"cell": {"a": 7.877, "c": 14.591}, "sites": [["Nd", "4c", 0, 0, 0], ["Nd", "16l", 0.1747, 0.6747, 0.1486], ["Ga", "4a", 0, 0, 0.25], ["Ga", "8h", 0.3839, 0.8839, 0]], "relaxed_in": "r²SCAN", "starting_structure": "a calculated one from the Materials Project", "slab": {"atoms": 32, "thickness_A": 13.9, "surface_cell": {"a": 7.88, "b": 9.18, "gamma": 115.4}}}, "ground_state": {"method": "r²SCAN", "program": "our DFT code", "energy_above_hull_meV_per_atom": 14, "magnetic_order_without_4f_moments": "ferromagnetic", "kind_of_order_is_decided_in_this_method": false}, "notes_on_the_results": {"notes": ["Those differ slightly, which adds to the error of any difference between the runs, and can by itself fail a check.", "Another cut of this face gives 1.0 J/m².", "The remaining notes are on the crystal's structure and ground state.", "The crystal lies 14 meV per atom above another structure of this formula, one built by analogy with a form of Pr₅Ga₃, in space group P4/ncc.", "The magnetic order is undecided, since the lowest states are too close to rank with confidence. DFT often gives a metal weak moments, outside its 4f shells, that the real one lacks, so this one's may not be real. In the real crystal, ordered 4f spins can induce such weak moments, and set their order."]}, "run_times": {"this_property": ["The learned potential PET-OMat, first guess at the structure, which DFT may not use (16 atoms): 7 s on 4 vCPUs (AMD EPYC).", "The learned potential PET-OMat, screening and relaxations of candidate slabs, 3 runs (at most 96 atoms): from 85 s (1 face) to 3.6 min (13 faces) on 16 vCPUs, summing to 6.6 min.", "Our DFT code, r²SCAN relaxation in a fixed cell, with its SCF unconverged (32 atoms, 25 k-points, spin-polarised, cell with vacuum): 9.1 min on 16 vCPUs (AMD EPYC).", "Our DFT code, r²SCAN relaxation in a fixed cell (32 atoms, 25 k-points, spin-polarised, cell with vacuum, 5 steps): 53 min on 32 vCPUs (AMD EPYC).", "Our DFT code, r²SCAN single point (32 atoms, 49 k-points, spin-polarised, cell with vacuum): 10 min on 16 vCPUs (AMD EPYC).", "Our DFT code, r²SCAN single point, 10 runs (spin-polarised): from 3.2 min (16 atoms, 441 k-points) to 16 min (64 atoms, 18 k-points, cell with vacuum) on 16 vCPUs (AMD EPYC), summing to 82 min.", "Our DFT code, r²SCAN relaxation in a fixed cell, 6 runs (spin-polarised, cell with vacuum): from 1.8 min (32 atoms, 25 k-points, 6 steps) to 14 min (64 atoms, 12 k-points, 7 steps) on 16 vCPUs (AMD EPYC), summing to 40 min.", "Together these used 68 vCPU-hours.", "These runs were for 6 cuts of its faces together."]}}